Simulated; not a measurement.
{"formula": "CeNi4B", "space_group": "P6/mmm", "property": "Bader charges", "method": {"name": "r²SCAN, with Bader's analysis of the density", "program": "our DFT code", "known_error": "In our tests on over 100 crystals, our DFT code's and VASP's mean charges of an element differed by 0.01 e in the median, and by about 0.3 e at most, in perchlorates, where our DFT code's match a calculation with all the electrons."}, "notes": ["Sites are numbered by element in the order of the structure's list, and are given only where an element's atoms differ by 0.05 e or more.", "A Bader charge is not an oxidation state: in a salt it's usually smaller, and in an alloy it also counts how the atoms share the space.", "Our own script averages the atoms' charges, and gives any maximum of the density on a bond between two like atoms of a non-metal or metalloid to those atoms.", "Electrons between the atoms, as in an electride, count as an atom's unless the density has a maximum there.", "The remaining notes are on the crystal's structure and ground state.", "A real form can lie above another if it is made at high pressure or temperature. DFT can also misrank two forms, as r²SCAN puts rutile above anatase, and hcp Co above bcc.", "r²SCAN leaves the 4f electron of trivalent Ce at the Fermi level, which can make an insulator a metal. A partly filled 4f shell has several states in r²SCAN, and a calculation can end in one that is up to 0.1 eV per atom above the lowest."], "caution": "The crystal's structure or ground state is in some doubt; see the notes after the results.", "values": {"mean_charges_e": {"Ce": 1.43, "Ni": -0.27, "B": -0.34}, "charges_of_unlike_sites_e": {"Ni1": -0.32, "Ni2": -0.26}, "mean_basin_volumes_Å3": {"Ce": 17.8, "Ni": 12.2, "B": 7.7}}, "structure": {"cell": {"a": 4.957, "c": 6.965}, "sites": [["Ce", "1a", 0, 0, 0], ["Ce", "1b", 0, 0, 0.5], ["Ni", "2c", "1/3", "2/3", 0], ["Ni", "6i", 0.5, 0, 0.2913], ["B", "2d", "1/3", "2/3", 0.5]], "relaxed_in": "r²SCAN", "starting_structure": "a calculated one from the Materials Project"}, "ground_state": {"method": "r²SCAN", "program": "our DFT code", "energy_above_hull_meV_per_atom": 8, "magnetic_order": "antiferromagnetic", "kind_of_order_is_decided_in_this_method": false}, "notes_on_the_results": {"notes": ["The remaining notes are on the crystal's structure and ground state.", "The crystal lies 8 meV per atom above another structure of this formula, one built by analogy with a form of NdNi₄B, in space group Imma.", "The magnetic order is undecided, since the lowest states are too close to rank with confidence. DFT often gives a metal weak moments that the real one lacks, so this one's may not be real."]}, "run_times": {"this_property": ["Our DFT code, r²SCAN single point with Bader charges (24 atoms, 400 k-points, spin-polarised): 81 s on 16 vCPUs (AMD EPYC)."]}}